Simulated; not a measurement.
{"formula": "SrCo2(HAsO4)(AsO4)(OH)·H2O", "space_group": "P2_1/c", "property": "orbital make-up of the electronic states", "method": {"name": "r²SCAN+U (U = 2.3 eV on Co), with Löwdin's projections of the states", "program": "our DFT code", "known_error": "In our tests on eleven compounds of Cr to Ni, VASP's U, which acts on other orbitals than our DFT code's, gave the d states 1 to 9 points more of the valence edge, in one made the lowest empty state another band's, and moved the d states' centre up by up to 0.4 eV and the anion's p down by up to 0.6 in the five where those were compared, while another choice of orbitals often changes a share by 10 to 60% of itself."}, "notes": ["Our DFT code projects the states on free atoms' orbitals, made orthogonal by Löwdin's method, and our own script averages over energy, so counts and shares are approximate.", "A shell's centre is the mean energy of the middle 80% of its filled states, over all its element's atoms, and its marks are the means around their 10% and 90% points. Its count includes its share of the bonds, so a formally empty shell has one too.", "What a shell has below the lowest energy that is counted, as in the 2s bands of N, O and F, is left out, so its count can be short.", "Energies are from the valence-band top, and states are counted down to −12 eV, or −17 for As 4s. A shell may have gaps between its marks, so its centre is a mean and needn't be a level. Weight in a distant band can pull a mark far out, and the centre too.", "The U lowers the filled states of the shell that it acts on and raises the empty ones, so these figures depend on its size.", "The shares of the highest filled and the lowest empty state are means over any states that are degenerate with them. Those within 0.3 eV can differ, since a flatter band nearby can outweigh that state.", "The rest of the states lies in shells that aren't named, such as most elements' outer s, or in no orbital, as between the atoms. At the lowest empty state it is so large that the named shells are a poor description. Most metals' empty p shells aren't projected on, so their neighbours' counts and shares take in part of that weight.", "The empty d shell of Sr is projected on for the shares, and not for the counts.", "The d shell of Sr is wide enough to take in part of the neighbours' states, so its weight in the filled states can be too high.", "The remaining notes are on the crystal's structure and ground state.", "In our tests on oxides, the gap in r²SCAN with a U missed measured ones by 0.5 eV on average, and was about as often too wide as too narrow.", "r²SCAN+U can choose the wrong magnetic order, or give one to a crystal that really has none."], "caution": "The crystal's structure or ground state is in some doubt; see the notes after the results.", "values": {"filled_shells": {"Co 3d": {"electrons_per_atom": 7.2, "centre_eV": -2.25, "lower_mark_eV": -5.1, "upper_mark_eV": -0.2}, "H 1s": {"electrons_per_atom": 0.3, "centre_eV": -7.43, "lower_mark_eV": -9.4, "upper_mark_eV": -4.4}, "As 4s": {"electrons_per_atom": 0.5, "centre_eV": -9.3, "lower_mark_eV": -10.0, "upper_mark_eV": -7.1}, "As 4p": {"electrons_per_atom": 1.2, "centre_eV": -5.48, "lower_mark_eV": -7.1, "upper_mark_eV": -3.3}, "O 2p": {"electrons_per_atom": 5.1, "centre_eV": -3.53, "lower_mark_eV": -7.2, "upper_mark_eV": -1.3}}, "shares_within_0.3_eV_of_the_valence_band_top_percent": {"Co 3d": 72, "O 2p": 26, "the rest": 1}, "shares_within_0.3_eV_of_the_conduction_band_bottom_percent": {"Co 3d": 31, "As 4s": 13, "O 2p": 12, "H 1s": 3, "the rest": 39}, "shares_of_the_highest_filled_state_percent": {"Co 3d": 60, "O 2p": 37, "the rest": 2}, "shares_of_the_lowest_empty_state_percent": {"As 4s": 17, "O 2p": 13, "Co 3d": 5, "H 1s": 5, "the rest": 59}}, "structure": {"cell": {"a": 7.505, "b": 12.907, "c": 9.105, "beta": 114.16}, "sites": [["Sr", "4e", 0.4948, 0.1297, 0.2448], ["Co", "2a", 0, 0, 0], ["Co", "2c", 0, 0, 0.5], ["Co", "4e", 0.0084, 0.2492, 0.0042], ["H", "4e", 0.0619, 0.1249, 0.2919], ["H", "4e", 0.1768, 0.6285, 0.3868], ["H", "4e", 0.2604, 0.1275, 0.4626], ["H", "4e", 0.3896, 0.5855, 0.5988], ["As", "4e", 0.2826, 0.1184, 0.8212], ["As", "4e", 0.281, 0.6331, 0.8305], ["O", "4e", 0.0494, 0.6238, 0.388], ["O", "4e", 0.1152, 0.1243, 0.4157], ["O", "4e", 0.1176, 0.6232, 0.9161], ["O", "4e", 0.1786, 0.1227, 0.9539], ["O", "4e", 0.2314, 0.7416, 0.7147], ["O", "4e", 0.2456, 0.0082, 0.7148], ["O", "4e", 0.2581, 0.2268, 0.7149], ["O", "4e", 0.2682, 0.5314, 0.7064], ["O", "4e", 0.4701, 0.612, 0.5428], ["O", "4e", 0.4976, 0.1403, 0.5181]], "relaxed_in": "r²SCAN+U (U = 2.3 eV on Co)", "starting_structure": "a calculated one from the Materials Project"}, "ground_state": {"method": "r²SCAN+U", "program": "our DFT code", "energy_above_hull_meV_per_atom": 0, "magnetic_order": "antiferromagnetic", "kind_of_order_is_decided_in_this_method": false}, "notes_on_the_results": {"notes": ["The remaining notes are on the crystal's structure and ground state.", "The magnetic order is undecided, since the lowest states are too close to rank with confidence.", "The electrons with a U may settle in several states, and this is the lowest that a search found in this cell."]}, "run_times": {"this_property": ["Our DFT code, r²SCAN+U single point with density of states, 2 runs (76 atoms, 36 k-points, 280-point k-mesh for the density of states, spin-polarised): 34 to 36 min each on 16 vCPUs (Intel Xeon).", "Of these, the runs added for the analysis of the shells (methods run: r²SCAN+U) used 9.6 vCPU-hours.", "Of these, the runs added for the analysis of the band edges (methods run: r²SCAN+U) used 9.0 vCPU-hours.", "A calculation may also rest on runs that weren't added for it."]}}